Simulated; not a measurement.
{"formula": "Na3TlAs2", "space_group": "Ibam", "property": "refractive index and optical absorption", "method": {"name": "r²SCAN+rVV10 by independent particles, moved to HSE06's gap, without excitons, local fields, phonons or spin–orbit coupling", "program": "dft", "known_error": "In our tests on 54 crystals with direct gaps over 1.2 eV, it missed the refractive index measured below the gap by 3% on average, while Abbe numbers were about a quarter too high, and absorption near the edge was often only half the measured."}, "notes": ["If p, d or f levels of Tl form a band edge, spin–orbit coupling mixes them, which can shrink the spread between polarisations.", "The onsets share the error of HSE06's gap. In our tests on 150 semiconductors to which it gave 1 to 4 eV, HSE06 missed the measured gap by 0.3 eV on average, and was up to about 1 eV too narrow in ionic ones.", "The remaining notes are on the crystal's structure and ground state.", "The gap in r²SCAN+rVV10 is typically 20 to 30% too narrow, by our tests."], "caution": "Some of these results are doubtful; see the notes after them.", "structure": {"cell": {"a": 6.755, "b": 13.457, "c": 7.458}, "sites": [["Na", "4a", 0, 0, 0.25], ["Na", "8g", 0, 0.2593, 0.25], ["Tl", "4d", 0.5, 0, 0], ["As", "8j", 0.2383, 0.132, 0]], "relaxed_in": "r²SCAN+rVV10", "starting_structure": "a calculated one from the Alexandria database"}, "values": {"refractive_index_at_long_wavelengths": 2.81, "electronic_permittivity": 7.89, "refractive_index_at_589_nm": 3.89, "refractive_index_at_589_nm_by_polarisation": {"along a": 4.03, "along b": 4.36, "along c": 3.18}, "birefringence_at_long_wavelengths": 0.488, "birefringence_at_589_nm": 1.189, "abbe_number": null, "onset_of_direct_absorption_at_1_per_μm_eV": 1.8, "onset_above_band_gap_eV": 0.22, "onset_of_direct_absorption_at_10_per_μm_eV": 2.19, "direct_absorption_at_589_nm_per_μm": 3.8, "efficiency_of_an_ideal_solar_cell_0.5_μm_thick_by_direct_absorption_percent": 25.1}, "ground_state": {"method": "r²SCAN+rVV10", "program": "dft", "energy_above_hull_meV_per_atom": 55, "magnetic_order": "none"}, "notes_on_the_results": {"notes": ["Every transition is moved up by 0.30 eV, which makes the least direct gap 1.60 eV, as in HSE06. The band gap in HSE06 is 1.58 eV, and without phonons nothing is absorbed between the two.", "The transition across r²SCAN+rVV10's least direct gap, at Γ, is allowed: its Kane energy 2|p|²/m is 1.64 eV, as a mean over polarisations (0.00 along a, 0.00 along b and 4.9 along c).", "Some polarisation reaches 1 per μm at 1.63 eV, and at 2.10 eV all of them do, a spread of 0.47 eV. By axis, it is first reached at 1.83 eV along a, 2.10 eV along b and 1.63 eV along c.", "Up to 9 eV, the mean ε₂, smoothed by 0.1 eV, has peaks of 12 at 2.6 eV, 9.3 at 4.4 eV and 4.1 at 7.0 eV.", "Light of 589 nm lies above the direct gap, so the index there is the real part of a complex one, which we haven't tested and which can change fast with the wavelength. The mean index rises by 0.1786 from 656 to 486 nm, for an Abbe number of 16.3, which doesn't count, since the crystal absorbs at or near those wavelengths.", "Sunlight (AM1.5G) offers 26.3 mA/cm² above the band gap of 1.58 eV, of which a film 500 nm thick on a mirror, with no reflection at its front, absorbs 21.4. With only the radiative loss of a perfect absorber with that gap, a film's efficiency would be 25.1%.", "The remaining notes are on the crystal's structure and ground state.", "Another structure of this formula, one built by analogy with a form of Na₃AlAs₂, in space group Ibam too but with its atoms arranged differently, lies 7 meV per atom below the crystal."]}, "run_times": {"this_property": ["HSE06 single point with band energies (12 atoms, 48 k-points, bands at 5 k-points): 26 s on 16 vCPUs (Intel Xeon).", "r²SCAN+rVV10 single point with independent-particle optics (12 atoms, 72 k-points, 36-point k-mesh for the optics, 131 bands, k·p interpolation between the k-points): 95 s on 4 vCPUs (Intel Xeon).", "r²SCAN+rVV10 single point with independent-particle optics (12 atoms, 72 k-points, 1 k-point for the optics, 19 empty bands): 36 s on 4 vCPUs (Intel Xeon).", "Together these used 16 vCPU-minutes."]}}